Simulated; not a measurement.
{"formula": "C26H32N2", "space_group": "P-1", "property": "relaxed structure and formation energy", "method": {"name": "r²SCAN+rVV10", "program": "dft", "known_error": "On molecular and organic crystals with hydrogen in our tests, none with a Hubbard U, it put 14 formation energies 0.1 eV per atom below their measured enthalpies, and made volumes 5% too small, on average. Its competing phases and elements may have used any of our builds. Put on one zero, their energies agreed within 0.13 meV per atom in nine of ten, but about one magnetic run in fifty ended in another state."}, "notes": ["The hull is built from a list of measured and predicted phases of these elements, in the same method. Most of those were relaxed by a learned potential and then loosely by DFT, which in a few left the potential's cell as it was.", "The formation energy leaves out zero-point energy, which matters with so much hydrogen.", "The cohesive energy is relative to free atoms, and not to free molecules.", "An organic compound can lie far above the hull and still keep, since its bonds change only over high barriers.", "The groups are judged by their atoms' distances, and leave out bonds to metals.", "A label such as C1 counts that element's sites, in the structure's order.", "The formation energy is relative to graphite, H₂ molecules and N₂ molecules.", "Our list of phases has no other structure of this formula, so none was compared."], "caution": "Some of these results are doubtful; see the notes after them.", "structure": {"cell": {"a": 7.413, "b": 7.858, "c": 8.997, "alpha": 102.52, "beta": 103.04, "gamma": 97.11}, "sites": [["C", "2i", 0.014, 0.2669, 0.2022], ["C", "2i", 0.0141, 0.4653, 0.2501], ["C", "2i", 0.1638, 0.5839, 0.2077], ["C", "2i", 0.198, 0.1316, 0.6697], ["C", "2i", 0.2048, 0.2128, 0.253], ["C", "2i", 0.2448, 0.175, 0.831], ["C", "2i", 0.2805, 0.0018, 0.5864], ["C", "2i", 0.3639, 0.5817, 0.2993], ["C", "2i", 0.3749, 0.0911, 0.9183], ["C", "2i", 0.4078, 0.9195, 0.6661], ["C", "2i", 0.4162, 0.1304, 0.0839], ["C", "2i", 0.4565, 0.4377, 0.221], ["C", "2i", 0.4593, 0.9594, 0.8337], ["H", "2i", 0.0374, 0.7831, 0.9263], ["H", "2i", 0.0353, 0.5069, 0.3786], ["H", "2i", 0.0853, 0.8013, 0.7471], ["H", "2i", 0.1263, 0.5116, 0.8018], ["H", "2i", 0.0979, 0.1964, 0.6049], ["H", "2i", 0.1375, 0.72, 0.2337], ["H", "2i", 0.152, 0.5455, 0.0807], ["H", "2i", 0.183, 0.0683, 0.2306], ["H", "2i", 0.1824, 0.2725, 0.8975], ["H", "2i", 0.2435, 0.9682, 0.4587], ["H", "2i", 0.2639, 0.2659, 0.3812], ["H", "2i", 0.3611, 0.5682, 0.4175], ["H", "2i", 0.4095, 0.5651, 0.6957], ["H", "2i", 0.4557, 0.708, 0.3162], ["H", "2i", 0.4701, 0.8212, 0.6012], ["H", "2i", 0.4952, 0.4732, 0.1194], ["N", "2i", 0.3344, 0.2642, 0.1633]], "relaxed_in": "r²SCAN+rVV10", "before_relaxation": {"source": "a measured one from the Crystallography Open Database", "space_group": "P-1", "cell": {"a": 7.554, "b": 7.938, "c": 9.123, "alpha": 102.21, "beta": 102.82, "gamma": 96.83}, "sites": [["C", "2i", 0.0214, 0.2666, 0.2017], ["C", "2i", 0.0213, 0.4614, 0.2507], ["C", "2i", 0.1667, 0.5813, 0.2097], ["C", "2i", 0.2009, 0.1297, 0.674], ["C", "2i", 0.2077, 0.2098, 0.2488], ["C", "2i", 0.2463, 0.1723, 0.8321], ["C", "2i", 0.2819, 0.0001, 0.5917], ["C", "2i", 0.3645, 0.5769, 0.2961], ["C", "2i", 0.3749, 0.0885, 0.9189], ["C", "2i", 0.4062, 0.9182, 0.6699], ["C", "2i", 0.4176, 0.1294, 0.0825], ["C", "2i", 0.4545, 0.4342, 0.2184], ["C", "2i", 0.4578, 0.9578, 0.8359], ["H", "2i", 0.0244, 0.7721, 0.9126], ["H", "2i", 0.0387, 0.4946, 0.3644], ["H", "2i", 0.0669, 0.7951, 0.7535], ["H", "2i", 0.1017, 0.5161, 0.7975], ["H", "2i", 0.1149, 0.1868, 0.6187], ["H", "2i", 0.1433, 0.7028, 0.2349], ["H", "2i", 0.1545, 0.5457, 0.0967], ["H", "2i", 0.1888, 0.081, 0.2324], ["H", "2i", 0.1914, 0.2592, 0.8858], ["H", "2i", 0.2492, 0.9706, 0.4815], ["H", "2i", 0.2635, 0.2624, 0.3607], ["H", "2i", 0.3637, 0.5621, 0.401], ["H", "2i", 0.4333, 0.5761, 0.7062], ["H", "2i", 0.4417, 0.6915, 0.309], ["H", "2i", 0.4598, 0.8328, 0.6129], ["H", "2i", 0.4933, 0.4693, 0.1309], ["N", "2i", 0.3347, 0.2626, 0.16]]}}, "values": {"formation_energy_eV_per_atom": -0.059, "energy_above_hull_meV_per_atom": 129, "cohesive_energy_eV_per_atom": 4.81, "band_gap_eV": 1.85, "gap_is_direct": false, "least_direct_gap_eV": 1.94, "density_g_per_cm3": 1.26, "volume_Å3_per_atom": 8.17, "magnetic_order": "none", "covalent_groups_of_non_metals_per_formula_unit": {"C26H32N2": 1}, "dimensions_of_bonding": 0, "is_polar": false, "nearest_neighbours_Å": {"C–H": 1.08, "C–C": 1.37, "C–N": 1.42}, "neighbours": {"C1, C2, C3 and C8": "2 H at 1.09 to 1.10 Å (106 to 107° apart) and 2 C at 1.52 to 1.53 Å (C–C–C 113 to 116°)", "C4, C6, C7 and C10": "1 H at 1.08 to 1.09 Å and 2 C at 1.37 to 1.42 Å (C–C–C 120 to 121°)", "C5 and C12": "2 H at 1.09 to 1.11 Å (106 to 107° apart), 1 N at 1.46 Å and 1 C at 1.52 to 1.53 Å (N–C–C 112 to 113°)", "C9 and C13": "3 C at 1.41 to 1.44 Å", "C11": "2 C at 1.41 Å and 1 N at 1.42 Å", "H1, H2, H3, H4, H5, H6, H7, H8, H9, H10, H11, H12, H13, H14, H15 and H16": "1 C at 1.08 to 1.11 Å", "N": "3 C (1 at 1.42 and 2 at 1.46 Å)"}, "lowest_mixture_of_other_formulas": [{"formula": "CH4", "space_group": "I-43m", "share_of_atoms": 0.542, "formation_energy_eV_per_atom": -0.258, "structure_is_from": "the Materials Project"}, {"formula": "C", "share_of_atoms": 0.325}, {"formula": "NH3", "space_group": "P2_13", "share_of_atoms": 0.133, "formation_energy_eV_per_atom": -0.365, "structure_is_from": "the Materials Project"}], "energy_above_that_mixture_meV_per_atom": 129}, "measured": ["Measured at 123 K: a = 7.554 Å, b = 7.938 Å, c = 9.123 Å, α = 102.21°, β = 102.82° and γ = 96.83° (Sasaki et al., Journal of the American Chemical Society, 2016; COD 4130462). The relaxed volume is 4.5% smaller. In the measured cell, the relaxed fractional coordinates put every atom but H within 0.07 Å of its measured place, and every H within 0.20 Å. A measured place of H is often rough, above all where it was found with X-rays, which hardly see H and put it too near the atom that it is bonded to."], "notes_on_the_results": {"notes": ["DFT reaches this structure both by itself and after a learned potential has taken the relaxation's first steps. No distortion of lower symmetry was looked for, except any that an order of spins or orbitals brings, so the crystal may be unstable against one.", "The strongest bonds, judged by their lengths, form separate C₂₆H₃₂N₂ groups, and the shortest contact between those is H–H at 2.22 Å. Between atoms other than H it is C–C at 3.56 Å.", "No moments survive from a start with parallel spins.", "The band gap is indirect, from a point near k = (−0.3, 0.21, 0.4) to the zone-boundary point k = (0.5, −0.5, 0). The least direct gap lies at the zone-boundary point k = (0.5, −0.5, 0). Here k is in the reciprocal axes of the conventional cell.", "In our tests on crystals of molecules, so narrow a gap in r²SCAN+rVV10 was typically 25 to 40% narrower than HSE06's, which may itself be too narrow."]}, "run_times": {"relaxation_and_ground_state": ["The learned potential PET-MAD, first guess at the structure, which DFT may not use (60 atoms): 50 s on 4 vCPUs (AMD EPYC).", "r²SCAN+rVV10 single point, 2 runs (60 atoms, 18 k-points, spin-polarised): 9 s each on 16 vCPUs (AMD EPYC).", "r²SCAN+rVV10 relaxation, 5 runs (60 atoms): from 8 s (18 k-points, 2 steps) to 31 s (96 k-points, 2 steps) on 16 vCPUs (AMD EPYC), summing to 96 s.", "r²SCAN+rVV10 single point with band energies, 3 runs (60 atoms, 18 k-points): from 11 s (bands at 38 k-points) to 20 s (bands at 108 k-points) on 16 vCPUs (AMD EPYC), summing to 43 s.", "Together these used 45 vCPU-minutes."]}}